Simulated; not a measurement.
{"formula": "La3Ni2Rh2Si4", "space_group": "Immm", "property": "plasma frequency and Fermi velocity", "method": {"name": "r²SCAN", "program": "The DFT code and BoltzTraP2 26.3.1", "known_error": "In our tests on 28 metals, its plasma frequencies missed the measured ones by 13% in the median and were mostly too high, most of all in the magnets Fe and FeSn, at 1.7 and 2.6 times the measured."}, "notes": ["BoltzTraP2 interpolated the bands from 1208 irreducible k-points. The sums over the Fermi surface are at 300 K, without spin–orbit coupling. The plasma frequency is Drude's, unscreened. All electrons are taken to have one mean free path λ, which isn't calculated. Correlations that make electrons heavier are left out."], "structure": {"cell": {"a": 4.132, "b": 4.199, "c": 24.169}, "sites": [["La", "2a", 0, 0, 0], ["La", "4j", 0.5, 0, 0.1494], ["Ni", "4i", 0, 0, 0.2488], ["Rh", "4j", 0.5, 0, 0.3979], ["Si", "4i", 0, 0, 0.4503], ["Si", "4j", 0.5, 0, 0.295]], "relaxed_in": "r²SCAN", "starting_structure": "a calculated one from the Open Quantum Materials Database"}, "values": {"plasma_frequency_eV": 3.57, "rms_fermi_velocity_1e5_m_per_s": 3.77, "resistivity_times_mean_free_path_1e-16_ohm_m2": 15.5, "lowest_plasma_frequency_eV": 2.3, "highest_plasma_frequency_eV": 4.18, "resistivity_times_mean_free_path_along_best_axis_1e-16_ohm_m2": 11.6, "resistivity_times_mean_free_path_along_worst_axis_1e-16_ohm_m2": 35.8}, "ground_state": {"method": "r²SCAN", "program": "dft", "energy_above_hull_meV_per_atom": 49, "magnetic_order": "none"}, "notes_on_the_results": {"notes": ["The plasma frequency is 4.18 eV along a, 3.92 along b and 2.30 along c, with a root mean square of 3.57. On their own k-mesh, these sums have 0.65 states per eV and atom at the Fermi level.", "The resistivity times λ is 11.6 × 10⁻¹⁶ Ω m² along a, 12.6 along b and 35.8 along c, with a harmonic mean of 15.5."]}, "run_times": {"this_property": ["r²SCAN single point with band energies, 7 runs (11 atoms, 200 k-points): from 10 s (bands at 82 k-points) to 28 s (bands at 320 k-points) on 16 vCPUs (AMD EPYC), summing to 2.4 min.", "BoltzTraP2, band interpolation and Boltzmann transport, 4 runs (11 atoms, 9 bands): from 4 s (82 irreducible k-points) to 11 s (1,208 irreducible k-points) on 4 vCPUs (AMD EPYC), summing to 26 s.", "Together these used 40 vCPU-minutes."]}}